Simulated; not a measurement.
{"formula": "La6RuIr2", "space_group": "P2_1/c", "property": "Mössbauer parameters", "of": {"nucleus": "193Ir"}, "method": {"name": "r²SCAN", "program": "dft", "known_error": "These runs use's own PAW data, which differ from the ground state's."}, "notes": ["Spin–orbit coupling is left out, which can move the gradients at and beside Ir. In our tests it moved some heavy elements' by next to nothing, and Bi's in Bi₂Se₃ by over half."], "structure": {"cell": {"a": 7.048, "b": 7.403, "c": 12.289, "beta": 120.03}, "sites": [["La", "4e", 0.0671, 0.0781, 0.2394], ["La", "4e", 0.2756, 0.6886, 0.0929], ["La", "4e", 0.3818, 0.1806, 0.0618], ["Ru", "2a", 0, 0, 0], ["Ir", "4e", 0.3269, 0.1004, 0.7863]], "relaxed_in": "r²SCAN", "starting_structure": "a calculated one from the Alexandria database"}, "values": {"sites": {"Ir": {"isomer_shift_mm_per_s": 3.04, "quadrupole_splitting_mm_per_s": -3.34, "Vzz_1e21_V_per_m2": -21.6, "asymmetry": 0.18, "Vzz_axis": "at 72° to its shortest bond (to La)"}}}, "ground_state": {"method": "r²SCAN", "program": "dft", "energy_above_hull_meV_per_atom": 40, "magnetic_order": "none"}, "notes_on_the_results": {"notes": ["The parameters are for atoms at rest. Velocities are for the γ ray of 73 keV. The splitting has the sign of eQVzz, for the ground level's tabulated quadrupole moment Q of +751 mb (Stone, IAEA, INDC(NDS)-0833, 2021).", "By Löwdin's projections in the DFT code, Ir's d orbitals hold 8.13 electrons, and dxy + dx²−y² − (dxz + dyz)/2 − dz² is −0.05, with z along the axis of Vzz. These counts move charge from anions to cations, so they compare only between sites with like neighbours, and to about 0.03 electron. A positive imbalance makes Vzz more positive, but uneven p orbitals, which aren't counted, often outweigh it.", "The isomer shift is against Ir metal, from the density at the nucleus by a straight line that is fitted to the measured shifts of 7 sites. So few sites make the known error itself unsure, and five of them are complex ions, which we calculated in salts of our own choice."]}, "run_times": {"this_property": ["r²SCAN single point with electric field gradients (18 atoms, 360 k-points): 65 s on 16 vCPUs (Intel Xeon).", "r²SCAN single point with electric field gradients on a coarser k-mesh as a check (18 atoms, 168 k-points): 2.2 min on 4 vCPUs (Intel Xeon).", "r²SCAN single point (18 atoms, 168 k-points): 59 s on 16 vCPUs (Intel Xeon).", "Together these used 42 vCPU-minutes."]}}